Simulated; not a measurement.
{"formula": "BiGaSe3", "space_group": "Ama2", "property": "band gap", "method": {"name": "HSE06, without phonons or spin–orbit coupling, but for the values that name the coupling", "program": "dft", "known_error": "In our tests on 56 compounds of Tl, Pb or Bi, HSE06 without spin–orbit coupling missed the measured gap by 0.5 eV on average, and was usually too wide."}, "notes": ["HSE06's band edges were sought on its k-mesh, at points where the ground state's bands lie at or near their edges, and where its own levels pointed to a narrower gap. So a place that symmetry doesn't fix is usually taken from those bands, and is only rough.", "The change that spin–orbit coupling makes to the gap is from HSE06 made self-consistent with it.", "In our tests on 16 gaps under 4 eV, HSE06 with the coupling was 0.2 eV narrower than measured on average, and it can be 1 eV narrower in an ionic crystal.", "Coordinates of k are in the reciprocal axes of the conventional cell."], "structure": {"cell": {"a": 4.016, "b": 22.256, "c": 6.473}, "sites": [["Bi", "4b", 0.25, 0.162, 0], ["Ga", "4b", 0.25, 0.3841, 0.0517], ["Se", "4b", 0.25, 0.0681, 0.7096], ["Se", "4b", 0.25, 0.2865, 0.2119], ["Se", "4b", 0.25, 0.4114, 0.6988]], "relaxed_in": "r²SCAN+rVV10", "starting_structure": "a calculated one from the Alexandria database"}, "values": {"band_gap_eV": 1.9, "gap_type": "indirect", "valence_top_at": "near k = (0.17, 0, 0)", "conduction_bottom_at": "zone-boundary point k = (0, 1, 0)", "least_direct_gap_eV": 1.98, "least_direct_gap_at": "zone-boundary point k = (0, 1, 0)", "band_gap_with_spin_orbit_eV": 1.48, "least_direct_gap_with_spin_orbit_eV": 1.58}, "ground_state": {"method": "r²SCAN+rVV10", "program": "dft", "energy_above_hull_meV_per_atom": 35, "band_gap_eV": 1.55, "band_gap_with_spin_orbit_eV": 1.2, "magnetic_order": "none"}, "run_times": {"this_property": ["HSE06 single point with band energies, 2 runs (10 atoms, bands at 3 k-points): 26 s (12 k-points) and 95 s (36 k-points) on 16 vCPUs (AMD EPYC).", "HSE06+SOC single point with band energies (10 atoms, 12 k-points, bands at 3 k-points): 4.2 min on 16 vCPUs (AMD EPYC).", "Together these used 1.7 vCPU-hours."]}}